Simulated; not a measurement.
{"formula": "V2MoCr8", "space_group": "C2/m", "property": "magnetic ground state among collinear orders", "method": {"name": "r²SCAN", "program": "dft", "known_error": "On metals of V to Ni other than oxides and halides in our tests, it told rightly whether a magnet has a net moment or is an antiferromagnet in 82 of 96, made strong magnets' net moments 14% too large on average, and gave moments to 13 of 22 that have no magnetic order. Its competing phases and elements may have used any of our builds. Put on one zero, their energies agreed within 0.13 meV per atom in nine of ten, but about one magnetic run in fifty ended in another state."}, "notes": ["The moments are spins alone, and a site's is that within a sphere whose radius is about 0.4 of its atom's shortest bond.", "A label such as Cr1 counts that element's sites, in the structure's order.", "r²SCAN puts the magnetic metals Cr, Fe and Co too low in energy beside many of their compounds, so one that has been made can seem unstable, most of all where that element is among its competing phases.", "Plain r²SCAN's moments in the antiferromagnetic metals that we tested were about right where the measured ones are large, but 1 to 2 μB too high where those are about 2 μB or less. Plain r²SCAN also gives moments, small or large, to many metals that have no magnetic order."], "caution": "Some of these results are doubtful; see the notes after them.", "values": {"magnetic_order": "antiferromagnetic", "kind_of_order_is_decided_in_this_method": true, "net_moment_μB_per_formula_unit": 0.0, "site_moments_μB": {"V": [1.36, -1.36], "Mo": [1.0, -1.0], "Cr1": [2.37, -2.37], "Cr2": [2.36, -2.36], "Cr3": [2.09, -2.09], "Cr4": [2.23, -2.23]}, "list_of_orders": [{"order": "the ground state's order (spins opposed in all of the Cr2–Cr2 pairs at 2.55 Å and all of the Cr1–Cr4 pairs at 2.56 Å)", "energy_meV_per_magnetic_atom": -218}, {"order": "spins opposed in none of the Cr2–Cr2 pairs at 2.55 Å and all of the Cr1–Cr4 pairs at 2.56 Å (0.5 μB on V)", "energy_meV_per_magnetic_atom": -135}, {"order": "spins opposed in all of the Cr2–Cr2 pairs at 2.55 Å and half of the Cr1–Cr4 pairs at 2.56 Å (no moment on Mo)", "energy_meV_per_magnetic_atom": -97}, {"order": "no moments", "energy_meV_per_magnetic_atom": 0}]}, "structure": {"cell": {"a": 15.218, "b": 2.956, "c": 6.694, "beta": 105.47}, "sites": [["V", "4i", 0.2726, 0, 0.362], ["Mo", "2a", 0, 0, 0], ["Cr", "4i", 0.0909, 0, 0.4574], ["Cr", "4i", 0.1828, 0, 0.9088], ["Cr", "4i", 0.3635, 0, 0.819], ["Cr", "4i", 0.455, 0, 0.2749]], "relaxed_in": "r²SCAN", "starting_structure": "a calculated one from the Alexandria database"}, "ground_state": {"method": "r²SCAN", "program": "dft", "energy_above_hull_meV_per_atom": 86}, "notes_on_the_results": {"notes": ["By their coarse meshes of k-points, the list's energies can be several meV off.", "Spins are opposed in all of the Cr2–Cr2 pairs at 2.55 Å and in all of the Cr1–Cr4 pairs at 2.56 Å. The spins form alternating (102) layers, 1.5 Å apart.", "This is the lowest state found from 77 collinear starts. The list's distances and energies, per V or Cr atom, are from rougher runs with fewer k-points, on one structure close to the final one. With the two compared states relaxed and with the full k-points, this state lies 127 meV per V or Cr atom below the state without moments."]}}